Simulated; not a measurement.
{"formula": "MgPdPt2", "space_group": "P4/mmm", "property": "electric field gradients and quadrupole couplings", "method": {"name": "r²SCAN", "program": "our DFT code", "known_error": "These runs use's own PAW data, which differ from the ground state's."}, "notes": ["The gradients are for atoms at rest. Vzz is the tensor's principal value of largest size. A coupling is the size of eQVzz/h, for the isotope's tabulated quadrupole moment Q (Stone, IAEA, INDC(NDS)-0833, 2021).", "Spin–orbit coupling is left out, which can move the gradients at and beside Pt. In our tests it moved some heavy elements' by next to nothing, and Bi's in Bi₂Se₃ by over half.", "We haven't compared a gradient at Pt with measurement, so the known error doesn't cover it."], "caution": "Some of these results are doubtful; see the notes after them.", "structure": {"cell": {"a": 3.918, "c": 3.953}, "sites": [["Mg", "1a", 0, 0, 0], ["Pd", "1c", 0.5, 0.5, 0], ["Pt", "2e", 0, 0.5, 0.5]], "relaxed_in": "r²SCAN", "starting_structure": "a calculated one from the Open Quantum Materials Database"}, "values": {"sites": {"Mg": {"Vzz_1e21_V_per_m2": -0.36, "asymmetry": 0.0, "isotope": "25Mg", "quadrupole_coupling_size_MHz": 1.71, "highest_NQR_line_MHz": 0.514}, "Pd": {"Vzz_1e21_V_per_m2": -3.07, "asymmetry": 0.0, "isotope": "105Pd", "quadrupole_coupling_size_MHz": 49.0, "highest_NQR_line_MHz": 14.7}, "Pt": {"Vzz_1e21_V_per_m2": -8.68, "asymmetry": 0.69, "Vzz_axis": "at right angles to c"}}}, "ground_state": {"method": "r²SCAN", "program": "our DFT code", "energy_above_hull_meV_per_atom": 3, "magnetic_order": "none"}, "notes_on_the_results": {"notes": ["By Löwdin's projections in our DFT code, Pt's d orbitals hold 9.15 electrons, and dxy + dx²−y² − (dxz + dyz)/2 − dz² is +0.12, with z along the axis of Vzz. These counts move charge from anions to cations, so they compare only between sites with like neighbours, and to about 0.03 electron. A positive imbalance makes Vzz more positive, but uneven p orbitals, which aren't counted, often outweigh it.", "The gradient at Pd and Pt is what is left of large parts that cancel. In our repeats of gradients over 0.3 × 10²¹ V/m² that passed our other checks, our DFT code's and VASP's sizes differed by over a quarter at 3 of 36 sites of Pd.", "At Mg and Pd, a coarser mesh of k-points may change the gradient by up to a quarter, or by 0.04 × 10²¹ V/m² where it is small."]}, "run_times": {"this_property": ["Our DFT code, r²SCAN single point with electric field gradients (4 atoms, 16,000 k-points): 64 s on 4 vCPUs (Intel Xeon).", "Our DFT code, r²SCAN single point with electric field gradients on a coarser k-mesh as a check (4 atoms, 6,300 k-points): 22 s on 4 vCPUs (Intel Xeon).", "Our DFT code, r²SCAN single point (4 atoms, 3,528 k-points): 20 s on 4 vCPUs (AMD EPYC).", "Together these used 7.1 vCPU-minutes."]}}